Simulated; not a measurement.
{"formula": "Ba2Ca6Ir", "space_group": "Fm-3m", "property": "Mössbauer parameters", "of": {"nucleus": "193Ir"}, "method": {"name": "r²SCAN", "program": "dft", "known_error": "In our tests its isomer shifts missed 7 measured ones by 0.12 mm/s on average, of a range of 2.5, but none was in an alloy."}, "notes": ["The parameters are for atoms at rest. They are calculated with harder PAW data than usual. Velocities are for the γ ray of 73 keV.", "The hyperfine field rests on the calculated magnetic order, leaves out its orbital and dipolar parts, which can be as large, and isn't given as a value. It has hardly been tested at this nucleus, and may be several times off.", "The isomer shift is against Ir metal, from the density at the nucleus by a straight line that is fitted to the measured shifts of 7 sites. So few sites make the known error itself unsure, and five of them are complex ions, which we calculated in salts of our own choice.", "The values leave out spin–orbit coupling."], "caution": "The crystal's structure or ground state is in some doubt; see the notes after the results.", "values": {"sites": {"Ir": {"isomer_shift_mm_per_s": 2.61, "quadrupole_splitting_mm_per_s": 0, "contact_hyperfine_field_T": null}}}, "structure": {"cell": {"a": 11.605}, "sites": [["Ba", "8c", 0.25, 0.25, 0.25], ["Ca", "24e", 0.2397, 0, 0], ["Ir", "4a", 0, 0, 0]], "relaxed_in": "r²SCAN", "starting_structure": "a calculated one from the Alexandria database"}, "ground_state": {"method": "r²SCAN", "program": "dft", "energy_above_hull_meV_per_atom": 19, "magnetic_order": "ferromagnetic"}, "notes_on_the_results": {"notes": ["At Ir the calculation gives a contact hyperfine field of +65.8 T, counted as positive along the crystal's net spin moment.", "By Löwdin's projections, Ir's d orbitals hold 8.39 electrons. These counts move charge from anions to cations, so they compare only between sites with like neighbours, and to about 0.03 electron.", "The remaining notes are on the crystal's structure and ground state.", "DFT often gives a metal weak moments that the real one lacks, so this one's may not be real."]}, "run_times": {"this_property": ["r²SCAN single point with electric field gradients, 2 runs (9 atoms, spin-polarised, 800 eV cutoff): 2.7 min (8×8×8 k-mesh) and 7.8 min (1,024 k-points) on 16 vCPUs (AMD EPYC).", "r²SCAN single point, 2 runs (9 atoms, 6×6×6 k-mesh, spin-polarised): 53 to 61 s each on 4 vCPUs (AMD EPYC).", "Together these used 2.9 vCPU-hours."]}}